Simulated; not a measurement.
{"formula": "In12Ga7Sn", "space_group": "R-3", "property": "plasma frequency and Fermi velocity", "method": {"name": "r²SCAN", "program": "The DFT code and BoltzTraP2 26.3.1", "known_error": "In our tests on 28 metals, its plasma frequencies missed the measured ones by 13% in the median and were mostly too high, most of all in the magnets Fe and FeSn, at 1.7 and 2.6 times the measured."}, "notes": ["BoltzTraP2 interpolated the bands from 13159 irreducible k-points. The sums over the Fermi surface are at 300 K, without spin–orbit coupling. The plasma frequency is Drude's, unscreened. All electrons are taken to have one mean free path λ, which isn't calculated. Correlations that make electrons heavier are left out.", "The remaining notes are on the crystal's structure and ground state.", "r²SCAN puts grey tin, the reference for Sn, about 0.1 eV per atom too far below white tin, the metal (against the real difference in Mehl et al., arXiv:2010.07168). So a metal's formation energy can be about 0.1 eV too high for each Sn atom, as our fit to measured intermetallics also finds, with a wide scatter. That changes its energy above the hull only where elemental Sn is a competing phase."], "structure": {"cell": {"a": 14.118, "c": 8.359}, "sites": [["In", "18f", 0.0301, 0.2547, 0.3487], ["In", "18f", 0.082, 0.5814, 0.6609], ["Ga", "3a", 0, 0, 0], ["Ga", "18f", 0.0209, 0.1809, 0.6951], ["Sn", "3b", 0, 0, 0.5]], "relaxed_in": "r²SCAN", "starting_structure": "a calculated one from the Alexandria database"}, "values": {"plasma_frequency_eV": 6.03, "rms_fermi_velocity_1e5_m_per_s": 8.75, "resistivity_times_mean_free_path_1e-16_ohm_m2": 12.7, "lowest_plasma_frequency_eV": 5.96, "highest_plasma_frequency_eV": 6.15, "resistivity_times_mean_free_path_along_best_axis_1e-16_ohm_m2": 12.4, "resistivity_times_mean_free_path_along_worst_axis_1e-16_ohm_m2": 12.9}, "ground_state": {"method": "r²SCAN", "program": "dft", "energy_above_hull_meV_per_atom": 98, "magnetic_order": "none"}, "notes_on_the_results": {"notes": ["The plasma frequency is 5.96 eV in the ab plane and 6.15 along c, with a root mean square of 6.03. On their own k-mesh, these sums have 0.44 states per eV and atom at the Fermi level.", "The resistivity times λ is 12.9 × 10⁻¹⁶ Ω m² in the ab plane and 12.4 along c, with a harmonic mean of 12.7."]}, "run_times": {"this_property": ["r²SCAN single point with band energies, 26 runs (20 atoms, 5×5×5 k-mesh): from 16 s (bands at 32 k-points) to 6.1 min (bands at 1,316 k-points) on 16 vCPUs (Intel Xeon), summing to 76 min.", "BoltzTraP2, band interpolation and Boltzmann transport, 5 runs (20 atoms): from 10 s (11 bands, 32 irreducible k-points) to 30 s (12 bands, 1,784 irreducible k-points) on 4 vCPUs, summing to 78 s.", "BoltzTraP2, band interpolation and Boltzmann transport, 2 runs (20 atoms, 12 bands): 82 s (4,599 irreducible k-points) and 9.5 min (13,159 irreducible k-points) on 32 vCPUs.", "Together these used 26 vCPU-hours."]}}